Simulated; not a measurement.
{"formula": "PtCu7", "space_group": "Fm-3m", "property": "Raman spectrum", "method": {"name": "harmonic modes at Γ, from force constants by perturbation theory in r²SCAN", "program": "The DFT code, with our own scripts for the modes and their symmetries", "known_error": "In our tests on 8 metals, half of 23 measured Raman lines were met within 2.1%, but three were 13 to 15% off."}, "notes": ["The k-points can move a metal's low modes far: in our tests a denser mesh raised one by half in one metal, and made a large imaginary one real in another.", "The values leave out spin–orbit coupling."], "values": {"lines_allowed_by_symmetry": 0, "strongest_line_cm-1": null, "strongest_line_percent_of_area": null, "strongest_line_efficiency_1e-9_per_cm_per_sr": 0, "total_efficiency_1e-9_per_cm_per_sr": 0, "lines": [], "optical_modes_by_where_symmetry_allows_them": {"infrared": "4T1u", "neither Raman nor infrared": "A2u + Eu + 2T2u"}}, "structure": {"cell": {"a": 7.275}, "sites": [["Pt", "4a", 0, 0, 0], ["Cu", "4b", 0.5, 0.5, 0.5], ["Cu", "24d", 0, 0.25, 0.25]], "relaxed_in": "r²SCAN", "starting_structure": "a calculated one from the Alexandria database"}, "ground_state": {"method": "r²SCAN", "program": "dft", "energy_above_hull_meV_per_atom": 0, "magnetic_order": "none"}, "notes_on_the_results": {"notes": ["There is no first-order Raman line. Weaker scattering by pairs of phonons isn't calculated.", "A separate calculation of its harmonic spectrum, by frozen waves, found no imaginary mode at its own wavevectors."]}, "run_times": {"this_property": ["r²SCAN DFPT Γ-point phonons with their ground state (8 atoms, 1,024 k-points): 11 min on 16 vCPUs (Intel Xeon)."]}}